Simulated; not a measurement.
{"material": "amorphous B₇₂C₂₁Si₇ at 2.439 g/cm³", "family": "covalent amorphous films", "design": {"base": "B", "second": "Si", "second_percent": 7, "third": "C", "third_percent": 21, "fourth": null, "fourth_percent": 0, "packing": 94}, "nominal_atomic_percent": {"B": 72.0, "C": 21.0, "Si": 7.0}, "method": "One cell of this glass, which learned potentials quenched from the melt and DFT then relaxed. One cell's values scatter about the glass's. Springs hindered gas molecules from forming while it was hot, and where there is Si they also hinder any O from bonding to C or H. The density is an input. So fast a quench leaves far more dangling bonds than a real film has, and the composition may really crystallise or unmix. VASP then calculated the cells in r²SCAN+rVV10 at one k-point, without spin. A cell counts as relaxed if no force is over 0.15 eV/Å. A learned potential proposes how the ions follow a strain or a field, and directions in which it slides are pinned. That can leave one cell's modulus a fifth too high. The moduli are Voigt's averages, an upper bound. Neighbours are counted within 0.4 Å of the sum of their covalent radii but not across four-membered rings, and their means are over the atoms other than hydrogen. The mean bond length averages each kind of bond's median, and leaves out bonds to hydrogen. The formation energy is from the elements' crystals and molecules, whose runs had their own cutoff and k-meshes, with no correction. The electrons' responses are plain r²SCAN's. The spectrum is of independent electrons on a finer mesh, with the empty bands raised by HSE06's shift. The index is at 633 nm, from ε∞ in a finite field, with that spectrum's dispersion. A defect's absorption can pull a cell's index below √ε∞.", "check_against_measurements": {"summary": "Against measurements on deposited films, at their measured densities, this method's mean error, and its root-mean-square error in a change, were: Young's modulus 15% high and 31% (9 cases, and 4 with no value); index 31% high and 76% (10 cases, and 7 with no value); dielectric constant κ 4% low and 23% (13 cases, and 1 with no value). Over amorphous materials of all sorts, they were 1% high and 2% for 50 bond lengths, and 1% high and 13% for 53 coordination numbers. The index did no better than predicting no change. No formation energy or thermal conductivity was compared.", "properties": {"Young's modulus": {"bar": "missed, with an error in a change of 31%, against a bar of 22% and 143% for predicting no change", "least_change_taken_as_resolved": "37%"}, "dielectric constant κ": {"bar": "missed, with an error in a change of 23%, against a bar of 15% and 40% for predicting no change", "least_change_taken_as_resolved": "27%"}, "mean bond length": {"bar": "missed, with an error in a change of 2.7% among films, against a bar of 2% and 22% for predicting no change", "least_change_taken_as_resolved": "4%"}, "mean coordination number": {"bar": "missed, with an error in a change of 13% (15% among films), against a bar of 10% and 69% for predicting no change", "least_change_taken_as_resolved": "17%"}}, "failed": {"refractive index": "an error in a change of 76%, against a bar of 3.5% and 18% for predicting no change"}}, "atoms_in_the_cell": {"B": 72, "C": 21, "Si": 7}, "density_g_per_cm3": 2.439, "youngs_modulus_gpa": 308.631, "mean_coordination": 4.86, "mean_bond_length_angstrom": 1.755, "formation_energy_ev_per_atom": 0.259, "pressure_gpa": -4.217, "bulk_modulus_gpa": 177.685, "shear_modulus_gpa": 127.48, "hse06_gap_between_levels_at_gamma_ev": 0.863, "failures": ["It gave no response to a field. Its ε∞ was very uneven or far too large, as a level in the gap can make it, and is left out."], "structure_from_the_learned_potential": {"cubic_cell_side_angstrom": 9.418, "positions_angstrom": {"B": [[3.007, 8.98, 0.416], [9.236, 0.384, 3.098], [7.047, 4.296, 0.869], [5.984, 8.33, 7.058], [7.064, 3.005, 5.594], [2.297, 3.41, 2.866], [0.062, 3.869, 6.324], [8.651, 8.715, 7.211], [5.806, 0.645, 6.977], [8.541, 0.118, 8.912], [0.838, 1.127, 1.716], [0.558, 8.412, 2.136], [2.9, 4.319, 9.037], [2.222, 3.104, 4.586], [5.262, 1.801, 1.659], [6.763, 1.943, 4.247], [9.011, 8.259, 0.67], [4.179, 7.801, 3.621], [1.591, 1.85, 8.376], [0.361, 0.424, 7.719], [8.385, 5.998, 1.515], [1.855, 0.064, 8.557], [2.822, 2.575, 0.103], [8.819, 0.719, 6.125], [6.406, 4.621, 4.85], [3.074, 9.181, 3.522], [6.598, 2.506, 0.506], [3.324, 0.509, 5.346], [3.73, 1.262, 0.945], [0.747, 1.942, 6.781], [8.395, 2.422, 6.692], [0.397, 0.511, 4.651], [4.105, 1.089, 7.004], [3.268, 1.085, 8.55], [8.549, 1.867, 2.499], [2.256, 2.155, 1.748], [5.542, 3.483, 1.405], [0.412, 4.046, 0.759], [4.672, 9.06, 6.012], [0.327, 8.472, 5.614], [7.34, 9.056, 0.898], [1.221, 8.336, 7.162], [3.542, 3.671, 5.439], [4.633, 9.418, 4.216], [1.033, 2.501, 0.518], [4.803, 6.782, 5.395], [1.29, 9.12, 0.78], [1.667, 1.483, 5.2], [7.398, 2.36, 8.23], [5.417, 2.852, 3.236], [5.729, 0.998, 3.275], [2.392, 7.61, 3.81], [6.005, 9.269, 8.605], [2.541, 0.426, 2.008], [4.506, 4.207, 6.656], [9.286, 6.867, 3.491], [0.758, 3.789, 3.779], [4.851, 4.908, 9.134], [8.57, 3.531, 2.928], [3.965, 5.804, 3.171], [6.463, 6.651, 3.344], [8.219, 8.431, 2.369], [4.919, 7.46, 1.125], [1.857, 9.083, 5.022], [3.852, 3.614, 3.737], [6.977, 1.242, 1.525], [7.52, 0.587, 2.965], [3.997, 4.157, 1.046], [0.492, 0.967, 9.411], [2.992, 2.118, 5.958], [7.138, 1.35, 6.104], [7.109, 1.026, 9.192]], "C": [[3.449, 6.508, 4.52], [7.9, 6.882, 2.724], [7.425, 7.704, 7.17], [1.179, 4.277, 5.231], [1.747, 6.837, 7.297], [8.727, 5.011, 7.139], [8.508, 4.438, 1.533], [1.524, 4.995, 0.174], [4.667, 7.585, 6.734], [3.494, 7.378, 0.399], [6.084, 8.232, 0.342], [8.785, 6.784, 0.209], [6.014, 3.979, 6.308], [7.102, 3.503, 3.922], [1.281, 7.134, 2.751], [6.279, 6.176, 4.834], [6.376, 5.248, 9.163], [5.055, 6.866, 2.591], [9.389, 7.017, 5.034], [3.909, 4.88, 7.938], [3.286, 4.645, 2.394]], "Si": [[1.604, 6.139, 5.527], [3.499, 6.772, 7.954], [7.902, 6.408, 5.945], [2.256, 6.194, 1.41], [7.123, 4.308, 7.763], [7.106, 6.915, 8.879], [0.468, 5.931, 8.379]]}}, "structure_relaxed_by_dft": {"cubic_cell_side_angstrom": 9.418, "positions_angstrom": {"B": [[3.006, 8.99, 0.384], [9.203, 0.398, 3.098], [7.147, 4.314, 0.856], [5.937, 8.273, 7.079], [6.976, 2.978, 5.633], [2.375, 3.438, 2.793], [0.103, 3.853, 6.318], [8.352, 8.845, 7.258], [5.76, 0.54, 6.918], [8.459, 0.186, 8.852], [0.826, 1.15, 1.683], [0.563, 8.393, 2.131], [2.787, 4.203, 8.93], [2.252, 3.046, 4.488], [5.224, 1.87, 1.642], [6.697, 1.938, 4.303], [8.985, 8.293, 0.679], [4.153, 7.785, 3.625], [1.504, 1.774, 8.314], [0.32, 0.33, 7.635], [8.445, 6.024, 1.516], [1.809, 0.005, 8.539], [2.713, 2.55, 9.36], [8.814, 0.691, 6.096], [6.381, 4.626, 4.937], [3.128, 9.211, 3.445], [6.653, 2.549, 0.531], [3.356, 0.509, 5.338], [3.701, 1.33, 0.859], [0.722, 1.887, 6.745], [8.367, 2.433, 6.663], [0.386, 0.51, 4.646], [4.075, 0.979, 6.957], [3.206, 1.034, 8.501], [8.571, 1.857, 2.433], [2.253, 2.214, 1.636], [5.696, 3.488, 1.543], [0.418, 4.02, 0.741], [4.694, 8.954, 5.936], [0.377, 8.456, 5.59], [7.33, 9.06, 0.905], [1.342, 8.336, 7.083], [3.278, 3.74, 5.592], [4.658, 9.392, 4.181], [0.957, 2.463, 0.449], [4.806, 6.767, 5.421], [1.294, 9.121, 0.794], [1.695, 1.46, 5.165], [7.518, 2.341, 8.328], [5.398, 2.827, 3.303], [5.755, 0.984, 3.269], [2.388, 7.707, 3.774], [5.878, 9.307, 8.59], [2.533, 0.467, 1.964], [4.444, 4.213, 6.7], [9.304, 6.866, 3.515], [0.77, 3.79, 3.807], [4.917, 4.968, 9.206], [8.586, 3.51, 2.971], [3.953, 5.879, 3.24], [6.492, 6.654, 3.357], [8.236, 8.431, 2.356], [4.937, 7.476, 1.134], [1.874, 9.094, 5.0], [3.813, 3.52, 3.804], [6.987, 1.262, 1.507], [7.508, 0.552, 2.894], [4.452, 4.604, 1.377], [0.451, 0.898, 9.388], [2.972, 2.097, 5.972], [7.103, 1.291, 6.103], [6.937, 1.022, 9.191]], "C": [[3.426, 6.532, 4.574], [7.928, 6.874, 2.739], [7.38, 7.649, 7.17], [1.323, 4.243, 5.305], [1.781, 6.853, 7.287], [8.774, 5.013, 7.111], [8.546, 4.47, 1.552], [1.537, 4.982, 0.155], [4.636, 7.524, 6.759], [3.505, 7.415, 0.416], [6.077, 8.229, 0.338], [8.812, 6.82, 0.197], [5.975, 3.953, 6.387], [7.031, 3.486, 3.973], [1.291, 7.133, 2.752], [6.264, 6.155, 4.828], [6.439, 5.234, 9.157], [5.104, 6.882, 2.595], [0.008, 7.009, 5.047], [3.914, 4.867, 8.043], [3.339, 4.748, 2.428]], "Si": [[1.683, 6.121, 5.519], [3.505, 6.756, 8.003], [7.94, 6.399, 5.956], [2.268, 6.21, 1.39], [7.186, 4.297, 7.76], [7.117, 6.926, 8.888], [0.499, 5.961, 8.37]]}}, "run_times": ["melt and quenches on learned NEPs in LAMMPS, and an anneal on PET-MAD-S 1.6, 6 runs (100 atoms): 6,566 to 6,778 s each on 4 vCPUs (AMD EPYC).", "r²SCAN+rVV10 relaxation in VASP, 6 runs (100 atoms): 410 to 983 s each on 16 vCPUs (AMD EPYC, Intel Xeon).", "r²SCAN response to a field in VASP, 3 runs (100 atoms): 868 to 1,357 s each on 16 vCPUs (AMD EPYC).", "r²SCAN+rVV10 force constants in VASP, with no result: 321 s on 16 vCPUs (AMD EPYC).", "r²SCAN+rVV10 elastic constants in VASP, 6 runs (100 atoms): 549 to 1,537 s each on 16 vCPUs (AMD EPYC, Intel Xeon).", "HSE06 levels in VASP, 4 runs (100 atoms): 47 to 64 s each on 16 vCPUs (AMD EPYC, Intel Xeon).", "r²SCAN optical spectrum in VASP, 4 runs (100 atoms): 139 to 337 s each on 16 vCPUs (AMD EPYC, Intel Xeon).", "r²SCAN+rVV10 force constants in VASP, 2 runs (100 atoms): 554 to 653 s each on 16 vCPUs (AMD EPYC).", "r²SCAN response to a field in VASP, with no result: 3,322 s on 16 vCPUs (AMD EPYC)."]}